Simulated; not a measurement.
{"formula": "KCrZrS4", "space_group": "Pm", "property": "refractive index and optical absorption", "method": {"name": "r²SCAN by independent particles, moved to HSE06's gap, without excitons, local fields, phonons or spin–orbit coupling", "program": "dft", "known_error": "We have no test on magnets, and in our tests on 54 other crystals with direct gaps over 1.2 eV, it missed the refractive index measured below the gap by 3% on average."}, "notes": ["In a magnet one shift for all transitions is crude, and those within an ion's own shell, which colour many such crystals, are missing.", "HSE06 can open a false gap in a magnetic chalcogenide, pnictide or intermetallic compound of V, Cr, Fe, Co or Ni that is really a metal, or make a real gap far too wide: in one of our tests three times the measured one.", "The onsets share the error of HSE06's gap. In our tests on 44 magnetic insulators of 3d metals, HSE06 missed the measured gap, mostly an edge of absorption, by 0.7 eV on average, and was usually too wide.", "The remaining notes are on the crystal's structure and ground state.", "r²SCAN can choose the wrong magnetic order, or give one to a crystal that really has none."], "caution": "Some of these results are doubtful; see the notes after them.", "structure": {"cell": {"a": 6.143, "b": 3.663, "c": 7.861, "beta": 104.99}, "sites": [["K", "1a", 0, 0, 0], ["Cr", "1a", 0.1425, 0, 0.5073], ["Zr", "1b", 0.6427, 0.5, 0.5034], ["S", "1a", 0.53, 0, 0.693], ["S", "1a", 0.7576, 0, 0.3161], ["S", "1b", 0.0533, 0.5, 0.6857], ["S", "1b", 0.2319, 0.5, 0.3274]], "relaxed_in": "r²SCAN", "starting_structure": "a guess, made by putting other elements into another crystal's structure, and relaxing or resizing it with learned potentials"}, "values": {"refractive_index_at_long_wavelengths": 2.51, "electronic_permittivity": 6.3, "refractive_index_at_589_nm": 3.0, "refractive_index_at_589_nm_by_polarisation": {"nearly perpendicular to the ab plane": 2.41, "at 3° from a": 3.07, "along b": 3.42}, "birefringence_at_long_wavelengths": 0.4, "birefringence_at_589_nm": 1.006, "abbe_number": null, "onset_of_direct_absorption_at_1_per_μm_eV": 2.15, "onset_above_band_gap_eV": 0.18, "onset_of_direct_absorption_at_10_per_μm_eV": 2.48, "direct_absorption_at_589_nm_per_μm": 0.6, "efficiency_of_an_ideal_solar_cell_0.5_μm_thick_by_direct_absorption_percent": 19.4}, "ground_state": {"method": "r²SCAN", "program": "dft", "energy_above_hull_meV_per_atom": 0, "magnetic_order": "antiferromagnetic"}, "notes_on_the_results": {"notes": ["Every transition is moved up by 0.50 eV, which makes the least direct gap 1.98 eV, as in HSE06. That is also its band gap, to within 0.02 eV.", "The transition across r²SCAN's least direct gap is weak: its Kane energy 2|p|²/m is 0.10 eV, as a mean over polarisations. The first transition at that point whose mean Kane energy is 1 eV or more lies 0.53 eV higher.", "Some polarisation reaches 1 per μm at 2.02 eV, and at 2.54 eV all of them do, a spread of 0.52 eV. The first polarisation lies at 11° from a and the last nearly perpendicular to the ab plane, 87° apart.", "Up to 9 eV, the mean ε₂, smoothed by 0.1 eV, has peaks of 4.2 at 2.6 eV, 6.1 at 3.8 eV and 7.0 at 5.8 eV.", "Light of 589 nm lies above the direct gap, so the index there is the real part of a complex one, which we haven't tested and which can change fast with the wavelength. The mean index rises by 0.3377 from 656 to 486 nm, for an Abbe number of 5.9, which doesn't count, since the crystal absorbs at or near those wavelengths.", "Sunlight (AM1.5G) offers 15.4 mA/cm² above the band gap of 1.96 eV, of which a film 500 nm thick on a mirror, with no reflection at its front, absorbs 12.7. With only the radiative loss of a perfect absorber with that gap, a film's efficiency would be 19.4%.", "The remaining notes are on the crystal's structure and ground state.", "Without a U, the gap in r²SCAN of a compound with moments on an open d shell can be several times too narrow."]}, "run_times": {"this_property": ["HSE06 single point with band energies (14 atoms, 30 k-points, bands at 9 k-points, spin-polarised): 83 s on 16 vCPUs (Intel Xeon).", "PBEsol+U single point (14 atoms, 8 k-points, spin-polarised): 10 s on 4 vCPUs (Intel Xeon).", "HSE06 single point (14 atoms, 30 k-points, spin-polarised): 43 s on 16 vCPUs (Intel Xeon).", "r²SCAN single point with independent-particle optics (14 atoms, 120 k-points, 60-point k-mesh for the optics, 142 bands, k·p interpolation between the k-points, spin-polarised): 2.4 min on 16 vCPUs (Intel Xeon).", "r²SCAN single point with independent-particle optics (14 atoms, 120 k-points, 1 k-point for the optics, 42 empty bands, spin-polarised): 87 s on 16 vCPUs (Intel Xeon).", "Together these used 95 vCPU-minutes."]}}